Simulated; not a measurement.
{"formula": "LuN", "space_group": "Fm-3m", "property": "relaxed structure and ground state", "method": {"name": "r²SCAN+D4", "program": "dft", "in_general": "The crystal is relaxed with density functional theory in a plane-wave PAW code, using r²SCAN+D4, with spin. That is r²SCAN, a meta-GGA functional, with the D4 correction for dispersion forces. DFT starts from a learned potential's guess (PET-MAD or PET-OMat) where that lies near the starting structure, and from the starting structure too where the guess goes far. A few collinear magnetic orders are tried wherever a moment survives, and the relaxation keeps the starting symmetry unless such an order lowers it. All this is at 0 K, for perfectly ordered crystals, without zero-point energy, spin–orbit coupling or a Hubbard U. D4 adds an attraction between pairs of atoms, whose strength goes by their elements, their numbers of neighbours and their estimated charges, and a term for triples. For many elements the pairs' strength can change abruptly with the number of neighbours, which put steps of up to 40 meV per atom in the energies of their measured crystals as we scaled the cells. Such steps turned up with Be, Na, Mg, K, Ca, Cr, Mn, Fe, Co, Ni, Rb, Sr, Tc, Ru, Pd, In, Sn, Cs, Ba, Eu, Re, Os, Tl and Pb, though seldom with some of them. Smaller ones, of up to about 7 meV per atom, also turned up with some of the other elements, most often Mo and W."}, "structure": {"cell": {"a": 4.725}, "sites": [["Lu", "4a", 0, 0, 0], ["N", "4b", 0.5, 0.5, 0.5]], "relaxed_in": "r²SCAN+D4", "starting_structure": "a measured one from the Crystallography Open Database", "before_relaxation": {"space_group": "Fm-3m", "cell": {"a": 4.766}, "sites": [["Lu", "4a", 0, 0, 0], ["N", "4b", 0.5, 0.5, 0.5]]}}, "values": {"volume_Å3_per_atom": 13.19, "density_g_per_cm3": 11.9, "formation_energy_eV_per_atom": -2.144, "band_gap_eV": 0.17, "least_direct_gap_eV": 0.86, "magnetic_order": "none"}, "measured": ["Measured at an unlisted temperature: a = 4.766 Å (Wyckoff, Crystal Structures, volume 1, 1963; COD 9008670). The relaxed volume is 2.6% smaller."], "notes_on_the_results": {"notes": ["Relaxed LuN: space group Fm-3m, 2 atoms in the primitive cell, 13.19 Å³ per atom, 11.90 g/cm³", "Neighbours: Lu has 6 N at 2.36 Å and 12 Lu at 3.34 Å [LuN₆ octahedron]. N has 6 Lu at 2.36 Å.", "Formation energy: −2.144 eV per atom, from hcp Lu (space group P6_3/mmc, ferromagnetic in r²SCAN+D4, unlike the real metal; the moments lower it by about 25 meV per atom) and N₂ molecules.", "Magnetism: no moments survive from a start with parallel spins.", "Band gap (r²SCAN+D4): 0.17 eV, indirect, from Γ to X. The least direct gap is 0.86 eV, at X."]}, "run_times": {"this_calculation": ["r²SCAN+D4 single point, 5 runs (2 atoms): from 4 s (7×7×7 k-mesh, spin-polarised) to 5 s (432 k-points, light settings) on 4 vCPUs (Intel Xeon), summing to 23 s.", "r²SCAN+D4 relaxation (2 atoms, 9×9×9 k-mesh, 5 steps): 5 s on 4 vCPUs (Intel Xeon).", "r²SCAN+D4 single point with band energies, 2 runs (2 atoms, 9×9×9 k-mesh): 3 s (bands at 5 k-points) and 5 s (bands at 146 k-points) on 4 vCPUs (Intel Xeon).", "Together these used 2.4 vCPU-minutes."]}}